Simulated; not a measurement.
{"formula": "TbMnO3", "space_group": "Pnma", "property": "relaxed structure and ground state", "method": {"name": "optB86b-vdW", "program": "VASP 6.6.1", "in_general": "The crystal is relaxed with density functional theory in VASP, a plane-wave PAW code, using optB86b-vdW, a nonlocal van der Waals functional, with spin. DFT starts from a learned potential's guess (PET-MAD or PET-OMat) where that lies near the starting structure, and from the starting structure too where the guess goes far. A few collinear magnetic orders are tried wherever a moment survives, and the relaxation keeps the starting symmetry unless such an order lowers it. All this is at 0 K, for perfectly ordered crystals, without zero-point energy, spin–orbit coupling or a Hubbard U. VASP gives the energies, forces and stresses, and our own optimiser moves the atoms and the cell, with the stress corrected for the finite cutoff.", "caveats": ["Holding 4f in the core can leave false steps in formation energy against La and Lu, which keep it in the valence. We haven't measured them in optB86b-vdW. A frozen 4f shell overstates the lanthanides' contraction. In our r²SCAN tests against measured cells, insulators' volumes were typically 2% too large with Pr or Nd and 1 to 2% too small with Dy to Tm, against 0.5% too large with Y, La or Lu.", "Tb's filled 4f level can really lie above the anions' bands, and narrow the gap greatly. Tb₂O₃'s measured optical gap is 3.8 eV (quoted by Gillen et al., arXiv:1208.0503), while in our test HSE06 gave 5.1 with that shell frozen.", "This functional's exchange is a GGA's, which makes a magnetic insulator's gap far too narrow, or closes it. In our test rev-vdW-DF2 gave NiCl₂ 1.0 eV, where HSE06 gave 4.2.", "Our PAW files hold the 4f electrons of Tb in the core, as those of a trivalent ion, so its 4f moments and levels are left out unless a method treats that shell by name."]}, "notes": ["Tb is calculated as trivalent, with its 4f electrons held in the core, so their moment and levels are left out.", "This functional's exchange is a GGA's, which makes a magnetic insulator's gap far too narrow, or closes it. In our test rev-vdW-DF2 gave NiCl₂ 1.0 eV, where HSE06 gave 4.2."], "values": {"volume_Å3_per_atom": 11.28, "density_g_per_cm3": 7.71, "formation_energy_eV_per_atom": -2.861, "band_gap_eV": 0.48, "least_direct_gap_eV": 0.61, "magnetic_order_without_4f_moments": "antiferromagnetic", "net_spin_moment_without_4f_moments_μB_per_formula_unit": 0.0, "largest_atomic_spin_moment_without_4f_moments_μB": 3.01}, "structure": {"cell": {"a": 5.856, "b": 7.35, "c": 5.242}, "sites": [["Tb", "4c", 0.0863, 0.25, 0.4797], ["Mn", "4a", 0, 0, 0], ["O", "4c", 0.4678, 0.25, 0.6082], ["O", "8d", 0.1748, 0.5521, 0.7004]], "relaxed_in": "optB86b-vdW", "starting_structure": "a measured one from the Crystallography Open Database", "before_relaxation": {"space_group": "Pnma", "cell": {"a": 5.856, "b": 7.401, "c": 5.302}, "sites": [["Tb", "4c", 0.081, 0.25, 0.4836], ["Mn", "4a", 0, 0, 0], ["O", "4c", 0.4694, 0.25, 0.6083], ["O", "8d", 0.1733, 0.5523, 0.7085]]}}, "measured": ["Measured at an unlisted temperature: a = 5.856 Å, b = 7.401 Å and c = 5.302 Å (Blasco et al., Physical Review B 62, 5609, 2000; COD 1525688). The relaxed volume is 1.8% smaller. In the measured cell, the relaxed fractional coordinates put every atom within 0.05 Å of its measured place."], "notes_on_the_results": {"notes": ["Relaxed TbMnO₃: space group Pnma, 20 atoms in the primitive cell, 11.28 Å³ per atom, 7.71 g/cm³", "Neighbours: Tb has 8 O at 2.27 to 2.56 Å [1 more O at 3.16 Å]. Mn has 6 O (2 at 1.91, 2 at 1.93 and 2 at 2.21 Å) [MnO₆ octahedron, uneven bonds, angles 87 to 93°]. O1 has 2 Mn at 1.93 Å (144° apart) and 2 Tb at 2.27 and 2.33 Å. O2 has 2 Mn at 1.91 and 2.21 Å and 3 Tb (1 at 2.31, 1 at 2.49 and 1 at 2.56 Å). The shortest Tb–Mn distance is 3.04 Å, Mn–Mn 3.68 Å and Tb–Tb 3.79 Å.", "Formation energy: −2.861 eV per atom, from hcp Tb (space group P6_3/mmc), antiferromagnetic γ-Mn (space group I4/mmm, not its usual form) and O₂ molecules.", "Holding 4f in the core can leave false steps in formation energy against La and Lu, which keep it in the valence. We haven't measured them in optB86b-vdW. A frozen 4f shell overstates the lanthanides' contraction. In our r²SCAN tests against measured cells, insulators' volumes were typically 2% too large with Pr or Nd and 1 to 2% too small with Dy to Tm, against 0.5% too large with Y, La or Lu. Tb's filled 4f level can really lie above the anions' bands, and narrow the gap greatly. Tb₂O₃'s measured optical gap is 3.8 eV (quoted by Gillen et al., arXiv:1208.0503), while in our test HSE06 gave 5.1 with that shell frozen.", "Magnetism: antiferromagnetic, with no net moment. Spins are opposed in all of the Mn–Mn pairs at 3.68 Å and in half at 3.93 Å. The spins form (120) layers 1.6 Å apart, two up and two down. The pairs that O bridges at over 140° are Mn–O–Mn at 3.68 Å (144°), all opposed; and Mn–O–Mn at 3.93 Å (145°), half opposed. The moments within atomic spheres, whose radii are about 0.4 of each atom's shortest bond and so grow with it, are Mn ±3.01; O2 ±0.06 and 0.00 μB. Tb's 4f moment is left out, since its 4f electrons are held in the core.", "This is the lowest state found from 17 collinear starts. On the structure relaxed from parallel spins, rougher runs with fewer k-points give the states these energies in meV per Mn, by the share of Mn–Mn pairs that are opposed: parallel, 0; none at 3.78 Å, half at 3.86 Å and none at 5.27 Å, +7.1; none at 3.78 Å, half at 3.86 Å and all at 5.27 Å, +7.6; half at 3.78 Å, none at 3.86 Å and none at 5.27 Å, +9.5; this order (all at 3.78 Å, half at 3.86 Å and none at 5.27 Å), +33; all at 3.78 Å, all at 3.86 Å and none at 5.27 Å, +123. With each relaxed and with the full k-points, this state lies 28 meV per Mn below parallel spins. The list leaves out further states, from +14.9 up.", "This order shifts atoms by up to 0.03 Å, which is averaged out in the structure above. Before that averaging, Mn has 6 O (4 at 1.91 to 1.93 and 2 at 2.18 to 2.24 Å).", "Band gap (optB86b-vdW): 0.48 eV, indirect. The least direct gap is 0.61 eV. That is in the zone of the magnetic cell, which is twice as large as the crystal's primitive cell and folds its bands."]}, "run_times": {"this_calculation": ["VASP, optB86b-vdW single point, 32 runs (spin-polarised): from 59 s (20 atoms, 24 k-points, light settings) to 30 min (80 atoms, 16 k-points, light settings) on 32 vCPUs, summing to 4.2 h.", "The learned potential PET-OMat, finite-difference Hessian to precondition DFT's relaxation, 11 runs: from 5 s (20 atoms) to 20 s (40 atoms) on 4 vCPUs (AMD EPYC), summing to 1.8 min.", "VASP, optB86b-vdW relaxation, 11 runs (spin-polarised): from 8.5 min (20 atoms, 96 k-points, 5 steps) to 97 min (40 atoms, 128 k-points, 8 steps) on 32 vCPUs, summing to 6.8 h.", "VASP, optB86b-vdW single point with band energies (40 atoms, 128 k-points, bands at 96 k-points, spin-polarised): 63 min on 32 vCPUs (AMD EPYC).", "Together these used 386 vCPU-hours."]}}